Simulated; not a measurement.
{"formula": "Zn2AsCl", "space_group": "I-42d", "property": "effective masses", "method": {"name": "r²SCAN without spin–orbit coupling or phonons, as the bare bands' conductivity masses, averaged over each edge's carriers at 300 K", "program": "The DFT code and BoltzTraP2 26.3.1", "known_error": "In our tests against HSE06 with spin–orbit coupling, r²SCAN's mean masses were 8% off for the electrons of 12 semiconductors and 13% off for the holes of nine, which were mostly too light."}, "notes": ["A carrier's mass is the harmonic mean over directions.", "The distance to the next band is the least at one k-point, among the states within 0.1 eV of the edge.", "Coordinates of k are in the reciprocal axes of the conventional cell.", "The remaining notes are on the crystal's structure and ground state.", "The gap in r²SCAN is typically 20 to 30% too narrow, by our tests."], "structure": {"cell": {"a": 5.624, "c": 11.784}, "sites": [["Zn", "8d", 0.2109, 0.25, 0.125], ["As", "4a", 0, 0, 0], ["Cl", "4b", 0, 0, 0.5]], "relaxed_in": "r²SCAN", "starting_structure": "a calculated one from the Alexandria database"}, "values": {"electron_mass_mₑ": 0.18, "electron_masses_by_direction_mₑ": {"in the ab plane": 0.17, "along c": 0.18}, "electron_density_of_states_mass_mₑ": 0.17, "effective_density_of_conduction_states_at_300_K_per_cm3": 1.8e+18, "conduction_bottom_at": "Γ", "distance_to_the_next_conduction_band_eV": 1.54, "hole_mass_mₑ": 1.9, "hole_masses_by_direction_mₑ": {"in the ab plane": 2.4, "along c": 1.4}, "hole_density_of_states_mass_mₑ": 5.4, "effective_density_of_valence_states_at_300_K_per_cm3": 3.2e+20, "valence_top_at": "near k = (0.39, 0.39, 0)", "distance_to_the_next_valence_band_eV": 0.0}, "ground_state": {"method": "r²SCAN", "program": "dft", "energy_above_hull_meV_per_atom": 36, "magnetic_order": "none"}, "run_times": {"this_property": ["r²SCAN single point with band energies, 2 runs (8 atoms, 75 k-points): 12 s (bands at 38 k-points) and 13 s (bands at 1 k-point) on 4 vCPUs (Intel Xeon).", "r²SCAN single point with band energies, 5 runs (8 atoms, 75 k-points): from 12 s (bands at 208 k-points) to 21 s (bands at 320 k-points) on 16 vCPUs (Intel Xeon), summing to 89 s.", "BoltzTraP2, band interpolation and Boltzmann transport (8 atoms, 4 bands, 663 irreducible k-points): 16 s on 4 vCPUs (AMD EPYC).", "Together these used 26 vCPU-minutes."]}}